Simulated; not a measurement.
{"formula": "Ba2Pd3Sn5", "space_group": "Ibam", "property": "relaxed structure and formation energy", "method": {"name": "r²SCAN", "program": "dft", "known_error": "On alloys and other crystals with few anions or none in our tests, it missed measured formation enthalpies by 0.05 eV per atom and volumes by 1.5% on average. Its competing phases and elements may have used any of our builds. Put on one zero, their energies agreed within 0.13 meV per atom in nine of ten, but about one magnetic run in fifty ended in another state."}, "notes": ["A learned potential took the relaxation's first steps, and DFT finished it. No distortion of lower symmetry was looked for, except any that an order of spins or orbitals brings, so the crystal may be unstable against one.", "The values with spin–orbit coupling rest on a further run, with no atom moved. All the others leave it out.", "The hull is built from a list of measured and predicted phases of these elements, in the same method. Most of those were relaxed by a learned potential and then loosely by DFT, which in a few left the potential's cell as it was.", "In our tests the cohesive energies of 22 transition metals missed by 0.4 eV per atom on average, and a compound carries its elements' errors in proportion.", "The states at the Fermi level are averaged over about 0.1 eV.", "A label such as Pd1 counts that element's sites, in the structure's order.", "The formation energy is relative to bcc Ba, fcc Pd (ferromagnetic in r²SCAN, unlike the real metal; the moments lower that metal by about 10 meV per Pd atom) and grey Sn.", "Our list of phases has no other structure of this formula, so none was compared.", "r²SCAN puts grey tin, the reference for Sn, about 0.1 eV per atom too far below white tin, the metal (against the real difference in Mehl et al., arXiv:2010.07168). So a metal's formation energy can be about 0.1 eV too high for each Sn atom, as our fit to measured intermetallics also finds, with a wide scatter. That changes its energy above the hull only where elemental Sn is a competing phase."], "values": {"formation_energy_eV_per_atom": -0.71, "energy_above_hull_meV_per_atom": 3, "cohesive_energy_eV_per_atom": 3.98, "band_gap_eV": 0.0, "states_at_fermi_level_per_eV_per_atom": 0.38, "unenhanced_sommerfeld_coefficient_mJ_per_K2_per_mol_of_atoms": 0.89, "density_g_per_cm3": 7.72, "volume_Å3_per_atom": 25.55, "magnetic_order": "none", "formation_energy_with_spin_orbit_eV_per_atom": -0.708, "band_gap_with_spin_orbit_eV": 0.0, "states_at_fermi_level_with_spin_orbit_per_eV_per_atom": 0.38, "dimensions_of_bonding": 3, "is_polar": false, "nearest_neighbours_Å": {"Pd–Sn": 2.72, "Ba–Sn": 3.41}, "neighbours": {"Ba": "10 Sn at 3.41 to 3.70 Å and 6 Pd at 3.57 to 3.81 Å", "Pd1": "6 Sn (4 at 2.73 and 2 at 3.28 Å), 2 Pd at 3.38 Å and 4 Ba at 3.81 Å", "Pd2": "5 Sn (3 at 2.72 and 2 at 2.74 Å) and 4 Ba (1 at 3.57, 2 at 3.67 and 1 at 3.79 Å)", "Sn1": "4 Pd at 2.74 Å, 4 Sn (2 at 3.38 and 2 at 3.41 Å) and 4 Ba at 3.68 Å", "Sn2": "3 Pd (2 at 2.72 and 1 at 3.28 Å), 5 Sn (2 at 3.02, 2 at 3.38 and 1 at 3.41 Å) and 4 Ba (2 at 3.61 and 2 at 3.68 Å)", "Sn3": "3 Pd (1 at 2.72 and 2 at 2.73 Å), 2 Sn at 3.02 Å and 4 Ba (1 at 3.41, 2 at 3.63 and 1 at 3.70 Å)"}, "lowest_mixture_of_other_formulas": [{"formula": "BaPdSn3", "space_group": "I4mm", "share_of_atoms": 0.5, "formation_energy_eV_per_atom": -0.674, "structure_is_from": "the Materials Project"}, {"formula": "BaPd2Sn2", "space_group": "P2_1/m", "share_of_atoms": 0.5, "formation_energy_eV_per_atom": -0.752, "structure_is_from": "OQMD"}], "energy_above_that_mixture_meV_per_atom": 3}, "structure": {"cell": {"a": 11.296, "b": 13.393, "c": 6.755}, "sites": [["Ba", "8j", 0.2423, 0.3667, 0], ["Pd", "4a", 0, 0, 0.25], ["Pd", "8j", 0.1157, 0.6287, 0], ["Sn", "4b", 0.5, 0, 0.25], ["Sn", "8g", 0, 0.245, 0.25], ["Sn", "8j", 0.1451, 0.1033, 0]], "relaxed_in": "r²SCAN", "before_relaxation": {"source": "a calculated one from the Alexandria database", "space_group": "Ibam", "cell": {"a": 11.366, "b": 13.516, "c": 6.782}, "sites": [["Ba", "8j", 0.2413, 0.3653, 0], ["Pd", "4a", 0, 0, 0.25], ["Pd", "8j", 0.1147, 0.6298, 0], ["Sn", "4b", 0.5, 0, 0.25], ["Sn", "8g", 0, 0.2424, 0.25], ["Sn", "8j", 0.1476, 0.1014, 0]]}}, "notes_on_the_results": {"notes": ["The relaxed crystal is itself among the listed phases, one from Alexandria.", "No lower state came from starting with parallel or opposed spins."]}, "run_times": {"relaxation_and_ground_state": ["The learned potential PET-MAD, first guess at the structure, which DFT may not use (20 atoms): 9 s on 4 vCPUs (AMD EPYC).", "r²SCAN single point, 2 runs (20 atoms): 45 s (80 k-points, light settings) and 59 s (24 k-points, spin-polarised) on 4 vCPUs (Intel Xeon).", "r²SCAN single point, 10 runs: from 11 s (20 atoms, 96 k-points, light settings) to 57 s (20 atoms, 80 k-points, spin-polarised, light settings) on 16 vCPUs (Intel Xeon), summing to 5.1 min.", "r²SCAN relaxation (20 atoms, 96 k-points, 5 steps): 23 s on 16 vCPUs (Intel Xeon).", "r²SCAN single point with band energies (20 atoms, 96 k-points, bands at 108 k-points): 42 s on 16 vCPUs (Intel Xeon).", "r²SCAN single point with density of states (20 atoms, 45 k-points, 360-point k-mesh for the density of states): 37 s on 16 vCPUs (Intel Xeon).", "r²SCAN+SOC single point with density of states (20 atoms, 45 k-points, 360-point k-mesh for the density of states): 65 s on 16 vCPUs (Intel Xeon).", "Together these used 2.2 vCPU-hours."]}}